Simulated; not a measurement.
{"formula": "Ca2Pd5Au2In", "space_group": "P4/mbm", "property": "Bader charges", "method": {"name": "r²SCAN, with Bader's analysis of the density", "program": "our DFT code", "known_error": "In our tests on over 100 crystals, our DFT code's and VASP's mean charges of an element differed by 0.01 e in the median, and by about 0.3 e at most, in perchlorates, where our DFT code's match a calculation with all the electrons."}, "notes": ["Sites are numbered by element in the order of the structure's list, and are given only where an element's atoms differ by 0.05 e or more.", "A Bader charge is not an oxidation state: in a salt it's usually smaller, and in an alloy it also counts how the atoms share the space.", "Our own script averages the atoms' charges, and gives any maximum of the density on a bond between two like atoms of a non-metal or metalloid to those atoms.", "Electrons between the atoms, as in an electride, count as an atom's unless the density has a maximum there.", "The values leave out spin–orbit coupling."], "structure": {"cell": {"a": 9.682, "c": 4.048}, "sites": [["Ca", "4g", 0.169, 0.669, 0], ["Pd", "2c", 0, 0.5, 0.5], ["Pd", "8j", 0.0621, 0.1965, 0.5], ["Au", "4g", 0.3708, 0.8708, 0], ["In", "2a", 0, 0, 0]], "relaxed_in": "r²SCAN", "starting_structure": "a calculated one from the Alexandria database"}, "values": {"mean_charges_e": {"Ca": 1.43, "Pd": -0.44, "Au": -0.61, "In": 0.54}, "charges_of_unlike_sites_e": {"Pd1": -0.36, "Pd2": -0.45}, "mean_basin_volumes_Å3": {"Ca": 13.0, "Pd": 20.6, "Au": 20.8, "In": 19.1}}, "ground_state": {"method": "r²SCAN", "program": "our DFT code", "energy_above_hull_meV_per_atom": 45, "magnetic_order": "none"}, "run_times": {"this_property": ["Our DFT code, r²SCAN single point with Bader charges (20 atoms, 252 k-points): 55 s on 16 vCPUs (Intel Xeon)."]}}